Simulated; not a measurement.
{"formula": "LaCoCuGe2", "space_group": "I-4m2", "property": "plasma frequency and Fermi velocity", "method": {"name": "r²SCAN", "program": "The DFT code and BoltzTraP2 26.3.1", "known_error": "In our tests on 28 metals, its plasma frequencies missed the measured ones by 13% in the median and were mostly too high, most of all in the magnets Fe and FeSn, at 1.7 and 2.6 times the measured."}, "notes": ["BoltzTraP2 interpolated the bands from 210 irreducible k-points. The sums over the Fermi surface are at 300 K, without spin–orbit coupling. The plasma frequency is Drude's, unscreened. All electrons are taken to have one mean free path λ, which isn't calculated. Correlations that make electrons heavier are left out.", "These are the figures of the magnetic order that is given, and can change much with that order.", "The remaining notes are on the crystal's structure and ground state.", "r²SCAN puts the magnetic metals Cr, Fe and Co too low in energy beside many of their compounds, so one that has been made can seem unstable, most of all where that element is among its competing phases.", "r²SCAN can give a metal moments that are too large, or that the real one lacks, and can choose the wrong order."], "caution": "The crystal's structure or ground state is in some doubt; see the notes after the results.", "structure": {"cell": {"a": 4.187, "c": 10.221}, "sites": [["La", "2a", 0, 0, 0], ["Co", "2c", 0, 0.5, 0.25], ["Cu", "2d", 0, 0.5, 0.75], ["Ge", "4e", 0, 0, 0.3722]], "relaxed_in": "r²SCAN", "starting_structure": "a calculated one from the Alexandria database"}, "values": {"plasma_frequency_eV": 4.55, "rms_fermi_velocity_1e5_m_per_s": 6.61, "resistivity_times_mean_free_path_1e-16_ohm_m2": 16.5, "lowest_plasma_frequency_eV": 4.33, "highest_plasma_frequency_eV": 4.96, "resistivity_times_mean_free_path_along_best_axis_1e-16_ohm_m2": 14.4, "resistivity_times_mean_free_path_along_worst_axis_1e-16_ohm_m2": 17.8, "spin_polarisation_of_current_percent": 35}, "ground_state": {"method": "r²SCAN", "program": "dft", "energy_above_hull_meV_per_atom": 20, "magnetic_order": "ferromagnetic", "kind_of_order_is_decided_in_this_method": false}, "notes_on_the_results": {"notes": ["The plasma frequency is 4.33 eV in the ab plane and 4.96 along c, with a root mean square of 4.55.", "The resistivity times λ is 17.8 × 10⁻¹⁶ Ω m² in the ab plane and 14.4 along c, with a harmonic mean of 16.5.", "The mean plasma frequency is 3.74 eV for the majority spin and 2.59 eV for the minority spin, which add in squares. In these sums the two spins have 0.16 and 0.17 states per eV and atom, with root-mean-square velocities of 7.74 and 5.29 × 10⁵ m/s. With one relaxation time, the current's spin polarisation is 35%, in favour of the majority spin.", "The remaining notes are on the crystal's structure and ground state.", "The magnetic order is undecided, since the lowest states are too close to rank with confidence."]}, "run_times": {"this_property": ["r²SCAN single point with band energies (5 atoms, 1,152 k-points, bands at 89 k-points, spin-polarised): 54 s on 4 vCPUs (AMD EPYC).", "r²SCAN single point with band energies, 2 runs (5 atoms, 1,152 k-points, spin-polarised): 21 s (bands at 210 k-points) and 27 s (bands at 320 k-points) on 16 vCPUs (AMD EPYC).", "BoltzTraP2, band interpolation and Boltzmann transport, 2 runs (5 atoms, 6 bands): 18 s (89 irreducible k-points) and 18 s (210 irreducible k-points) on 4 vCPUs (AMD EPYC).", "Together these used 19 vCPU-minutes."]}}